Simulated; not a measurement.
{"formula": "CaHfBi", "space_group": "P4/nmm", "property": "optical response and colour of a metal", "method": {"name": "r²SCAN+rVV10", "program": "dft", "known_error": "In our tests on 21 metals, its reflectance near 633 nm missed the measured one by 4 percentage points in the median, but by 19 to 28 in copper, TiN and AuAl₂, and in an earlier test by 38 in VN."}, "notes": ["The spectrum is that of independent particles, without local fields or spin–orbit coupling. The free electrons' damping isn't calculated, but taken as 0.1 eV. The transitions between bands are smeared by 0.1 eV, and their lifetimes, which would smooth peaks and dips, are left out.", "A reflectance is a flat surface's at normal incidence, and the colour is that of its mirror reflection in daylight. They and ε are means over polarisations. The film is free-standing and has that mean ε, and the sunlight is AM1.5G. The sphere is far smaller than the wavelength, and a value for a range is a mean over photon energy. The dip is the lowest clear local minimum from 390 to 750 nm, and its place is only rough.", "The lowest plasmon is taken as the first energy at which ε₁ rises through zero with an ε₂ under 2, or under 5 if that zero is sharp. The strongest peak of energy loss can lie far higher. Over 8 eV ε₁ often grazes zero, so the plasmon can be many eV wide, and another zero could have counted. Its energy hasn't been tested against measurement."], "values": {"unscreened_plasma_energy_of_free_electrons_eV": 2.76, "least_unscreened_plasma_energy_over_polarisations_eV": 0.74, "polarisation_of_plasmon_and_onset": "across c", "lowest_plasmon_eV": 14.02, "interband_onset_eV": 0.6, "reflectance_percent": {"450 nm": 42, "550 nm": 32, "633 nm": 50, "650 nm": 51}, "permittivity_at_633_nm": {"ε1": -0.05, "ε2": 15}, "dip_in_reflectance": {"wavelength_nm": 530, "reflectance_percent": 32}, "interband_ε2": {"0.5 eV": 0.31, "0.75 eV": 3.9, "1 eV": 9.9, "1.25 eV": 14, "1.5 eV": 19, "2 eV": 13, "3 eV": 15, "5 eV": 7.8}, "plasmonic_quality_−ε1/ε2_at_633_nm": 0.0, "colour_CIELAB": {"L*": 67, "a*": 15, "b*": -6, "C*": 16}, "sunlight_absorbed_by_an_opaque_piece_percent": 56, "daylight_through_a_10_nm_film_percent": 42, "width_of_hyperbolic_range_eV": 0.29, "absorption_of_a_small_sphere_in_water_um2_per_um3": {"400 to 700 nm": 13, "700 to 1350 nm": 4.0}, "mean_interband_ε2_from_800_to_2500_nm": 9.9}, "structure": {"origin_choice": 2, "cell": {"a": 4.378, "c": 8.439}, "sites": [["Ca", "2c", 0.25, 0.25, 0.3397], ["Hf", "2a", 0.75, 0.25, 0], ["Bi", "2c", 0.25, 0.25, 0.7362]], "relaxed_in": "r²SCAN+rVV10", "starting_structure": "a calculated one from the Alexandria database"}, "ground_state": {"method": "r²SCAN+rVV10", "program": "dft", "energy_above_hull_meV_per_atom": 73, "magnetic_order": "none"}, "notes_on_the_results": {"notes": ["The free electrons' plasma energy is 2.76 eV (3.3 across c and 0.7 along c). The plasmon is given for light polarised across c, where the crystal conducts best. That polarisation's ε₁ first rises through zero at 0.65 eV, but with an ε₂ of 5.8 that is too damped to count as a plasmon. The lowest zero that is sharp, or has little loss, is the plasmon at 14.02 eV.", "Up to 8 eV, the mean ε₂ of the transitions between bands has local peaks of 22 at 1.7 eV, 15 at 3.0 eV and 15 at 3.6 eV. For light polarised across c, the ε₂ of the transitions between bands first reaches 1 at 0.60 eV. A clear window, in which it stays under 1 just above the plasmon, is looked for only where the plasmon lies under 5 eV.", "At 633 nm, by axis, ε is 1.2 + 15i across c and −2.6 + 16i along c. Depending on the polarisation, it reflects 47% across c and 54% along c, a contrast of 6 points by the unrounded values.", "Between 0.5 and 5 eV, a small sphere of it in water absorbs with its most prominent peak at 2.12 eV, where its cross-section for each volume is 18 μm² per μm³ and ε is −0.12 + 8.0i for the polarisation that absorbs most. By 5 eV that cross-section has risen further, to 61. The sphere's plasmon needs ε₁ near −3.5 and a small ε₂.", "From 0.3 eV, the lowest energy that is looked at, to 0.59 eV the crystal is hyperbolic: ε₁ is negative for one polarisation and positive for another, and in both larger in size than ε₂. The loss matters least at 0.40 eV, where ε is −44 + 17i across c and 15 + 1.0i along c. Its upper end is set by the negative ε₁, and just beyond it ε is −5.9 + 6.0i across c."]}, "run_times": {"this_property": ["r²SCAN+rVV10 single point with independent-particle optics (6 atoms, 384 k-points, 192-point k-mesh for the optics, 117 bands, k·p interpolation between the k-points): 56 s on 4 vCPUs (AMD EPYC)."]}}